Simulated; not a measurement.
{"formula": "KIn3I8", "space_group": "C2/m", "property": "Bader charges", "method": {"name": "r²SCAN+rVV10, with Bader's analysis of the density", "program": "our DFT code", "known_error": "In our tests on over 100 crystals, our DFT code's and VASP's mean charges of an element differed by 0.01 e in the median, and by about 0.3 e at most, in perchlorates, where our DFT code's match a calculation with all the electrons."}, "notes": ["Sites are numbered by element in the order of the structure's list, and are given only where an element's atoms differ by 0.05 e or more.", "A Bader charge is not an oxidation state: in a salt it's usually smaller, and in an alloy it also counts how the atoms share the space.", "Our own script averages the atoms' charges, and gives any maximum of the density on a bond between two like atoms of a non-metal or metalloid to those atoms.", "The values leave out spin–orbit coupling.", "The remaining notes are on the crystal's structure and ground state.", "The gap of a halide in r²SCAN+rVV10 is typically 25 to 35% too narrow, by our tests."], "caution": "The crystal's structure or ground state is in some doubt; see the notes after the results.", "values": {"mean_charges_e": {"K": 0.86, "In": 1.0, "I": -0.48}, "charges_of_unlike_sites_e": {"In1": 0.69, "In2": 1.16}, "mean_basin_volumes_Å3": {"K": 24.5, "In": 25.9, "I": 52.7}}, "structure": {"cell": {"a": 11.475, "b": 8.562, "c": 11.318, "beta": 89.6}, "sites": [["K", "2a", 0, 0, 0], ["In", "2c", 0, 0, 0.5], ["In", "4i", 0.4177, 0, 0.2523], ["I", "4i", 0.3013, 0, 0.4627], ["I", "4i", 0.3081, 0, 0.0394], ["I", "8j", 0.0565, 0.238, 0.2522]], "relaxed_in": "r²SCAN+rVV10", "starting_structure": "a calculated one from the Alexandria database"}, "ground_state": {"method": "r²SCAN+rVV10", "program": "our DFT code", "energy_above_hull_meV_per_atom": 48, "magnetic_order": "none"}, "notes_on_the_results": {"notes": ["The basins leave out 6% of the cell, where the density is under 0.001 electrons per bohr³.", "The remaining notes are on the crystal's structure and ground state.", "The crystal's relaxation moved far from the starting structure."]}, "run_times": {"this_property": ["Our DFT code, r²SCAN+rVV10 single point with Bader charges (12 atoms, 96 k-points): 18 s on 16 vCPUs (Intel Xeon)."]}}